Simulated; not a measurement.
{"formula": "PdPtSn", "space_group": "P6_3/mmc", "property": "orbital make-up of the electronic states", "method": {"name": "r²SCAN, with Löwdin's projections of the states", "program": "our DFT code", "known_error": "In our tests on 61 crystals, our DFT code and VASP agreed within 0.05 eV on a centre and 1 point on a share nine times in ten, but another choice of orbitals often changes a share by 10 to 60% of itself, and typically moves a centre by 0.1 eV, or by 0.3 for an early metal's d and 0.7 for a metal's p."}, "notes": ["Our DFT code projects the states on free atoms' orbitals, made orthogonal by Löwdin's method, and our own script averages over energy, so counts and shares are approximate.", "A shell's centre is the mean energy of the middle 80% of its filled states, over all its element's atoms, and its marks are the means around their 10% and 90% points. Its count includes its share of the bonds, so a formally empty shell has one too.", "Energies are from the Fermi level, and states are counted down to −12 eV, or −17 for Sn 5s and Sn 5p. A shell may have gaps between its marks, so its centre is a mean and needn't be a level. Weight in a distant band can pull a mark far out, and the centre too.", "Densities of states are of both spins, and are converged to about 5%, except beside narrow peaks and in dips. Those at the Fermi level are averaged over about 0.1 eV, so beside a steep edge they take in its tail.", "The rest of the states lies in shells that aren't named, such as most elements' outer s, or in no orbital, as between the atoms. Most metals' empty p shells aren't projected on, so their neighbours' counts and shares take in part of that weight.", "These states are calculated without spin–orbit coupling, which would split Pt 5d and Sn 5p."], "values": {"filled_shells": {"Pd 4d": {"electrons_per_atom": 9.4, "centre_eV": -2.77, "lower_mark_eV": -4.9, "upper_mark_eV": -1.3}, "Pt 5d": {"electrons_per_atom": 9.1, "centre_eV": -3.64, "lower_mark_eV": -5.5, "upper_mark_eV": -1.7}, "Sn 5s": {"electrons_per_atom": 1.4, "centre_eV": -8.47, "lower_mark_eV": -10.2, "upper_mark_eV": -2.8}, "Sn 5p": {"electrons_per_atom": 2.6, "centre_eV": -4.4, "lower_mark_eV": -6.9, "upper_mark_eV": -0.9}}, "states_at_the_fermi_level_per_eV_per_atom": 0.42, "mean_states_per_eV_per_atom_in_ranges_from_the_fermi_level": {"−1.5 to 0 eV": 0.56, "−0.3 to 0 eV": 0.46, "0 to 0.3 eV": 0.37, "0 to 1.5 eV": 0.32}, "shares_at_the_fermi_level_percent": {"Pd 4d": 34, "Sn 5p": 29, "Pt 5d": 21, "Sn 5s": 5, "the rest": 11}, "states_at_the_fermi_level_per_eV_per_atom_of_its_element": {"Pd 4d": 0.42, "Pt 5d": 0.26, "Sn 5s": 0.068, "Sn 5p": 0.37}}, "structure": {"cell": {"a": 4.544, "c": 5.719}, "sites": [["Pd", "2a", 0, 0, 0], ["Pt", "2c", "1/3", "2/3", 0.25], ["Sn", "2d", "1/3", "2/3", 0.75]], "relaxed_in": "r²SCAN", "starting_structure": "a calculated one from the Open Quantum Materials Database"}, "ground_state": {"method": "r²SCAN", "program": "our DFT code", "energy_above_hull_meV_per_atom": 43, "magnetic_order": "none"}, "notes_on_the_results": {"notes": ["Within 1.5 eV of the Fermi level the density of states, per eV and atom and averaged over about 0.1 eV, is highest (0.92) at the lower end of that range. Within 1.5 eV of the Fermi level it is lowest (0.26) at +0.55 eV.", "The remaining notes are on the crystal's structure and ground state.", "The crystal's relaxation began in space group Pnma with 12 atoms in the primitive cell, and ended within 0.03 Å of the higher symmetry of space group P6_3/mmc."]}, "run_times": {"this_property": ["Our DFT code, r²SCAN single point with density of states (6 atoms, 486 k-points, 3,468-point k-mesh for the density of states): 46 s on 4 vCPUs (Intel Xeon)."]}}